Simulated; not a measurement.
{"material": "amorphous SiO₂/largely crystalline HfO₂ with an oxide layer of 50% B and 50% Y", "family": "dipole layers between amorphous silica and largely crystalline hafnia", "design": {"dopant": "B", "codopant": "Y", "share": 50}, "added_cations_1e14_per_cm2": {"B": 3.63, "Y": 3.63}, "method": "Learned potentials made this structure. NEP89 quenched the two films, and PET-MAD relaxed them, and then, with every mass set to 25 u, melted the middle of the stack at 5000 K, held it at 3200 K for 4.5 ps, cooled it to 1400 K in 9 ps and then to 100 K, and relaxed it. r²SCAN at 500 eV (PAW, Γ point, dipole correction) then relaxed it for up to 12 steps, towards 0.12 eV/Å. Atoms tagged 0 stayed where the potentials put them, and those tagged 2 moved as one body. The undoped stacks' and crystalline oxides' values were calculated beforehand in the DFT code, with the same PAW files. A threshold shift is the vacuum step of a blank, which is the same stack with a layer of HfO₂, less this stack's.", "check_against_measurements": "This method missed its check: for six elements, differences between mean shifts were 0.32 V off, where 0.25 was allowed and predicting no change gives 0.44. That supports a large change's direction, and not its size. The other quantities are unchecked. No measured shift was compared for B. Measured with Y alone, in other stacks: −0.14 V for 0.1 nm of its oxide, and −0.22 V for 0.7 nm (Zheng et al., IEEE Transactions on Electron Devices, 2022).", "limits": "There is no silicon channel, gate metal or fixed charge, and the layer was put at the interface by hand. The potentials have no explicit long-range electrostatics. PET-MAD's energies favour large dipoles more than r²SCAN's do, so it probably exaggerates differences between layers. The slab's free faces can set its gap. The melt's height is fixed by an assumed volume for each oxide, which the added thickness mostly repeats.", "note": "This is one small glass. Its step scatters from glass to glass by 0.6 to 1.2 V, depending on the layer, so only the mean of many is a prediction. A state's shares are as the DFT code divides it among the atoms, and another division would give other shares.", "zero_of_the_shifts": "The blank only adds HfO₂ to HfO₂, which should shift nothing, yet its vacuum step lies 0.26 ± 0.05 V from that of the stack with no layer, for an unknown cause. So the zero of these shifts is unsure by about that much, and those from the blank were mostly more negative than the measured ones. This layer's mean shift is negative from the blank and positive from the stack with no layer, so the calculation doesn't show which way it moves a threshold.", "threshold_shift_of_all_cells_V": {"mean": -0.194, "standard_error": 0.08, "cells": 128, "mean_from_the_stack_with_no_layer": 0.071}, "r2SCAN": {"vacuum_step_hafnia_less_silica_eV": -1.215, "slab_gap_eV": 4.302, "highest_filled_state_shares": {"Si": 0.0, "O": 0.94, "Hf": 0.04, "Y": 0.01, "B": 0.0}, "lowest_empty_state_shares": {"Si": 0.0, "O": 0.45, "Hf": 0.55, "Y": 0.0, "B": 0.0}, "threshold_shift_V": -0.325, "largest_force_left_eV_per_angstrom": 0.081, "dopants": {"B": {"effective_coordination_number": 2.98, "oxygen_bond_angstrom": 1.371, "share_of_its_oxygens_on_Si": 0.08, "share_of_its_oxygens_on_Hf": 0.75}, "Y": {"effective_coordination_number": 5.6, "oxygen_bond_angstrom": 2.271, "share_of_its_oxygens_on_Si": 0.19, "share_of_its_oxygens_on_Hf": 0.76}}, "Si_O_Si_bridges": 44, "oxygens_on_one_Si": 8, "O_O_bonds": 0}, "structure_from_the_learned_potentials": {"cell_angstrom": [10.5, 10.5, 30.0], "elements": "Si O Si O O O O Si Si Si O Si Si O O O O O Si O O O Si Si O O Si O O Si Si O Si O O O O O Si O O Si O O O O O Si Si O O O O Si Si O O O O O O Si Si O O O O Si O Si O O O Hf Hf O Hf Hf O Hf Hf O O O O O O O O O Hf Hf Hf O O O O O O O Hf Hf Hf Hf O O O O Hf O O O Hf O O Hf O O O O O Hf O O O O O Hf O O O O Hf O Hf Hf Hf Hf O O O O O Hf O Y O Y B O O O O O B O O B Y O Y O O B", "tags": "11111001000011011001110101010110000100111000010100101100000111001011101122211121121121111122211112121112121211111212221211212212111211111211122111111111111111111111", "positions_angstrom": [[6.05, 6.265, 9.868], [9.362, 8.386, 13.675], [1.012, 3.643, 11.017], [0.323, 10.277, 12.465], [7.283, 0.424, 10.307], [4.228, 0.771, 6.422], [3.615, 0.023, 8.776], [0.567, 6.623, 10.47], [8.544, 1.323, 6.538], [1.654, 8.799, 7.042], [7.317, 7.693, 6.519], [6.32, 3.353, 6.574], [7.77, 3.743, 14.96], [6.895, 3.198, 10.74], [10.498, 6.438, 8.963], [6.595, 2.767, 15.458], [0.462, 5.165, 11.259], [3.289, 8.769, 6.873], [4.272, 9.977, 7.391], [4.704, 7.203, 9.607], [5.727, 9.626, 12.107], [3.634, 3.43, 16.927], [1.027, 1.058, 6.253], [5.767, 3.266, 9.533], [3.034, 5.487, 8.439], [4.369, 2.765, 10.251], [7.544, 6.204, 7.161], [10.351, 7.769, 11.359], [8.376, 9.32, 8.402], [3.805, 3.762, 11.439], [6.458, 3.183, 12.325], [3.107, 3.1, 7.548], [0.102, 6.146, 7.383], [7.594, 2.522, 5.989], [7.888, 10.376, 6.122], [6.183, 1.562, 12.562], [9.104, 5.886, 6.854], [1.35, 9.315, 8.584], [0.351, 0.805, 11.227], [9.846, 0.12, 10.186], [3.578, 5.317, 11.067], [2.081, 4.222, 8.083], [1.308, 1.248, 7.858], [0.946, 4.78, 7.076], [2.177, 1.953, 5.475], [2.09, 7.159, 10.282], [8.712, 1.345, 8.182], [6.856, 0.208, 11.848], [7.343, 9.203, 7.122], [6.665, 4.953, 6.581], [2.341, 3.277, 11.918], [1.139, 9.95, 5.995], [1.502, 8.199, 13.4], [3.366, 6.31, 9.791], [8.544, 0.18, 9.306], [5.803, 9.532, 7.514], [6.145, 2.661, 8.052], [0.892, 7.412, 6.733], [7.179, 6.339, 8.74], [7.492, 3.894, 13.322], [0.019, 2.397, 11.418], [8.238, 9.49, 14.119], [2.012, 0.276, 8.97], [4.918, 3.121, 5.737], [1.396, 3.63, 9.44], [10.025, 1.533, 5.893], [1.8, 0.73, 10.492], [0.124, 8.662, 12.695], [5.475, 4.82, 9.382], [3.613, 2.255, 6.248], [0.602, 8.53, 16.35], [6.493, 6.467, 11.376], [2.052, 9.582, 22.676], [9.058, 7.911, 23.807], [0.318, 5.474, 22.198], [2.848, 6.34, 16.075], [9.061, 2.61, 21.637], [10.44, 2.913, 16.594], [9.067, 4.485, 22.704], [5.784, 8.739, 16.521], [5.545, 7.711, 19.968], [7.308, 6.666, 23.934], [0.602, 4.73, 16.819], [7.305, 0.997, 21.402], [5.556, 1.519, 23.381], [2.012, 1.592, 19.72], [5.705, 9.499, 18.552], [5.682, 0.145, 15.918], [4.07, 6.095, 20.236], [7.282, 8.761, 20.438], [3.799, 0.183, 23.214], [7.3, 0.183, 23.225], [5.555, 7.919, 23.8], [3.829, 8.824, 20.281], [3.805, 3.55, 21.097], [8.733, 10.164, 15.485], [0.277, 6.368, 20.38], [3.81, 9.105, 24.517], [7.483, 6.189, 19.894], [9.058, 1.515, 23.397], [0.338, 0.365, 19.45], [9.24, 8.949, 16.972], [3.696, 0.301, 19.448], [3.818, 5.478, 22.197], [3.777, 0.869, 17.563], [2.057, 1.519, 23.379], [5.956, 4.185, 17.887], [2.047, 7.012, 22.0], [7.275, 5.641, 17.723], [3.775, 1.03, 21.432], [8.937, 1.735, 19.596], [5.471, 1.472, 19.665], [2.057, 2.58, 21.585], [5.568, 4.492, 22.694], [1.762, 2.286, 15.858], [0.297, 0.181, 23.224], [5.548, 7.011, 21.994], [3.808, 6.664, 23.937], [7.728, 5.131, 15.823], [0.304, 9.101, 24.525], [8.856, 3.462, 17.931], [7.151, 0.156, 19.538], [7.297, 9.104, 24.525], [9.683, 7.107, 18.074], [2.067, 4.489, 22.695], [0.308, 6.66, 23.944], [7.295, 3.555, 21.153], [7.323, 5.475, 22.196], [0.3, 3.564, 21.158], [8.969, 9.712, 18.787], [5.019, 7.088, 15.321], [5.557, 9.584, 22.665], [5.429, 2.124, 16.896], [0.234, 8.961, 20.422], [0.984, 6.618, 17.022], [9.13, 7.667, 20.03], [5.536, 2.545, 21.556], [2.054, 7.914, 23.805], [0.157, 0.97, 17.484], [5.536, 6.836, 18.058], [0.17, 1.05, 21.408], [9.061, 7.008, 21.999], [9.052, 9.578, 22.679], [1.936, 7.879, 20.135], [4.019, 2.06, 15.142], [3.954, 5.25, 18.14], [9.241, 3.054, 15.085], [2.038, 10.408, 16.531], [8.356, 2.319, 18.444], [7.57, 7.834, 16.911], [1.938, 9.694, 18.774], [3.658, 8.588, 16.44], [6.81, 8.762, 14.42], [8.132, 10.469, 12.82], [2.565, 9.011, 13.728], [7.346, 1.549, 17.897], [2.179, 6.726, 18.541], [3.77, 7.316, 15.875], [5.622, 7.524, 13.054], [3.821, 8.626, 13.424], [4.669, 0.299, 13.974], [2.475, 10.23, 14.357], [4.962, 3.796, 12.578], [3.068, 2.657, 15.929]]}, "structure_after_r2SCAN": {"cell_angstrom": [10.5, 10.5, 30.0], "elements": "Si O Si O O O O Si Si Si O Si Si O O O O O Si O O O Si Si O O Si O O Si Si O Si O O O O O Si O O Si O O O O O Si Si O O O O Si Si O O O O O O Si Si O O O O Si O Si O O O Hf Hf O Hf Hf O Hf Hf O O O O O O O O O Hf Hf Hf O O O O O O O Hf Hf Hf Hf O O O O Hf O O O Hf O O Hf O O O O O Hf O O O O O Hf O O O O Hf O Hf Hf Hf Hf O O O O O Hf O Y O Y B O O O O O B O O B Y O Y O O B", "tags": "11111001000011011001110101010110000100111000010100101100000111001011101122211121121121111122211112121112121211111212221211212212111211111211122111111111111111111111", "positions_angstrom": [[6.07, 6.177, 9.86], [9.382, 8.247, 13.589], [0.991, 3.638, 11.019], [0.33, 10.22, 12.455], [7.293, 0.307, 10.332], [4.228, 0.771, 6.422], [3.615, 0.023, 8.776], [0.564, 6.605, 10.46], [8.544, 1.323, 6.538], [1.654, 8.799, 7.042], [7.317, 7.693, 6.519], [6.32, 3.353, 6.574], [7.836, 3.234, 14.927], [6.83, 3.035, 10.738], [10.498, 6.438, 8.963], [6.681, 2.247, 15.441], [0.442, 5.159, 11.261], [3.289, 8.769, 6.873], [4.272, 9.977, 7.391], [4.737, 7.147, 9.668], [5.787, 9.324, 12.066], [3.688, 2.911, 16.942], [1.027, 1.058, 6.253], [5.728, 3.206, 9.532], [3.034, 5.487, 8.439], [4.305, 2.744, 10.225], [7.544, 6.204, 7.161], [10.296, 7.788, 11.24], [8.376, 9.32, 8.402], [3.788, 3.714, 11.453], [6.392, 2.927, 12.315], [3.107, 3.1, 7.548], [0.102, 6.146, 7.383], [7.594, 2.522, 5.989], [7.888, 10.376, 6.122], [6.036, 1.316, 12.487], [9.104, 5.886, 6.854], [1.35, 9.315, 8.584], [0.358, 0.788, 11.237], [9.85, 0.138, 10.181], [3.634, 5.282, 11.094], [2.081, 4.222, 8.083], [1.308, 1.248, 7.858], [0.946, 4.78, 7.076], [2.177, 1.953, 5.475], [2.102, 7.113, 10.307], [8.712, 1.345, 8.182], [6.83, -0.005, 11.842], [7.343, 9.203, 7.122], [6.665, 4.953, 6.581], [2.312, 3.29, 11.93], [1.139, 9.95, 5.995], [1.481, 7.994, 13.224], [3.382, 6.272, 9.817], [8.544, 0.18, 9.306], [5.803, 9.532, 7.514], [6.145, 2.661, 8.052], [0.892, 7.412, 6.733], [7.179, 6.339, 8.74], [7.494, 3.498, 13.323], [0.018, 2.378, 11.432], [8.213, 9.245, 14.126], [2.012, 0.276, 8.97], [4.918, 3.121, 5.737], [1.398, 3.631, 9.444], [10.025, 1.533, 5.893], [1.807, 0.72, 10.498], [0.118, 8.595, 12.61], [5.484, 4.761, 9.345], [3.613, 2.255, 6.248], [0.669, 7.991, 16.245], [6.593, 6.24, 11.348], [2.163, 8.958, 22.601], [9.169, 7.286, 23.732], [0.43, 4.85, 22.123], [2.935, 5.841, 15.967], [9.177, 1.996, 21.575], [10.515, 2.372, 16.499], [9.178, 3.86, 22.629], [5.865, 8.248, 16.469], [5.628, 7.13, 19.916], [7.419, 6.041, 23.86], [0.662, 4.197, 16.676], [7.411, 0.375, 21.328], [5.667, 0.894, 23.306], [2.114, 0.994, 19.669], [5.766, 8.942, 18.512], [5.746, -0.337, 15.917], [4.154, 5.506, 20.159], [7.382, 8.156, 20.352], [3.91, -0.441, 23.139], [7.411, -0.442, 23.15], [5.666, 7.295, 23.725], [3.925, 8.224, 20.233], [3.916, 2.936, 21.04], [8.713, 9.762, 15.558], [0.389, 5.762, 20.301], [3.921, 8.481, 24.442], [7.604, 5.573, 19.828], [9.169, 0.89, 23.322], [0.441, -0.222, 19.387], [9.322, 8.418, 16.895], [3.804, -0.294, 19.38], [3.929, 4.853, 22.122], [3.848, 0.348, 17.525], [2.168, 0.894, 23.304], [6.061, 3.63, 17.86], [2.158, 6.388, 21.925], [7.362, 5.094, 17.693], [3.895, 0.415, 21.362], [9.057, 1.149, 19.536], [5.577, 0.903, 19.586], [2.17, 1.962, 21.525], [5.68, 3.867, 22.619], [1.853, 1.763, 15.83], [0.408, -0.444, 23.149], [5.66, 6.387, 21.919], [3.919, 6.039, 23.862], [7.828, 4.606, 15.811], [0.415, 8.476, 24.45], [8.983, 2.875, 17.872], [7.258, -0.43, 19.469], [7.408, 8.479, 24.45], [9.766, 6.541, 17.984], [2.178, 3.864, 22.62], [0.42, 6.036, 23.868], [7.408, 2.937, 21.09], [7.434, 4.851, 22.121], [0.413, 2.95, 21.09], [9.074, 9.132, 18.727], [5.097, 6.627, 15.215], [5.668, 8.959, 22.59], [5.525, 1.617, 16.901], [0.332, 8.359, 20.359], [1.061, 6.076, 16.907], [9.246, 7.06, 19.957], [5.646, 1.931, 21.491], [2.165, 7.29, 23.73], [0.259, 0.408, 17.43], [5.638, 6.29, 17.995], [0.275, 0.438, 21.344], [9.172, 6.383, 21.924], [9.163, 8.954, 22.604], [2.032, 7.276, 20.065], [4.121, 1.617, 15.119], [4.031, 4.735, 18.057], [9.307, 2.536, 14.993], [2.123, 9.883, 16.491], [8.476, 1.736, 18.387], [7.649, 7.332, 16.816], [2.043, 9.104, 18.718], [3.732, 8.087, 16.366], [6.834, 8.409, 14.37], [8.046, 10.336, 12.921], [2.596, 8.677, 13.624], [7.452, 0.987, 17.854], [2.243, 6.159, 18.442], [3.848, 6.827, 15.78], [5.646, 7.176, 12.997], [3.832, 8.227, 13.337], [4.74, -0.124, 13.968], [2.554, 9.857, 14.32], [4.952, 3.657, 12.587], [3.152, 2.154, 15.918]]}, "run_times": ["melt and quench of 2 cells with the learned potential PET-MAD, 64 runs (164 atoms): 2,114 to 5,485 s each on 4 vCPUs (AMD EPYC, Intel Xeon).", "r²SCAN relaxation, 128 runs (164 atoms): 118 to 1,173 s each on 16 vCPUs (AMD EPYC, Intel Xeon).", "HSE06 single point, 4 runs (164 atoms): 602 to 1,145 s each on 16 vCPUs (Intel Xeon)."]}